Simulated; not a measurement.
{"formula": "Ag2SnSe3", "space_group": "Imm2", "property": "relaxed structure and formation energy", "method": {"name": "r²SCAN+rVV10", "program": "dft", "known_error": "On compounds with a large volume per atom in our tests, it missed measured formation enthalpies by 0.06 eV per atom and volumes by 1.7% on average. Its competing phases and elements may have used any of our builds. Put on one zero, their energies agreed within 0.13 meV per atom in nine of ten, but about one magnetic run in fifty ended in another state."}, "notes": ["A learned potential took the relaxation's first steps, and DFT finished it. No distortion of lower symmetry was looked for, except any that an order of spins or orbitals brings, so the crystal may be unstable against one.", "The values with spin–orbit coupling rest on a further run, with no atom moved. All the others leave it out.", "The hull is built from a list of measured and predicted phases of these elements, in the same method. Most of those were relaxed by a learned potential and then loosely by DFT, which in a few left the potential's cell as it was.", "In our tests the cohesive energies of 22 transition metals missed by 0.4 eV per atom on average, and a compound carries its elements' errors in proportion.", "A label such as Se1 counts that element's sites, in the structure's order.", "The formation energy is relative to fcc Ag, grey Sn and trigonal Se.", "r²SCAN+rVV10 puts Cu's and Ag's filled d levels too high, so such a compound's gap is typically 0.6 to 1.1 eV too narrow, and can close."], "caution": "Some of these results are doubtful; see the notes after them.", "structure": {"cell": {"a": 4.216, "b": 12.638, "c": 6.156}, "sites": [["Ag", "4d", 0, 0.3357, 0], ["Sn", "2a", 0, 0, 0.0338], ["Se", "2b", 0, 0.5, 0.2707], ["Se", "4d", 0, 0.1679, 0.2512]], "relaxed_in": "r²SCAN+rVV10", "before_relaxation": {"source": "a calculated one from the Open Quantum Materials Database", "space_group": "Imm2", "cell": {"a": 4.34, "b": 12.878, "c": 6.1}, "sites": [["Ag", "4d", 0, 0.3322, 0], ["Sn", "2a", 0, 0, 0.03], ["Se", "2b", 0, 0.5, 0.2666], ["Se", "4d", 0, 0.1665, 0.2569]]}}, "values": {"formation_energy_eV_per_atom": -0.251, "energy_above_hull_meV_per_atom": 34, "cohesive_energy_eV_per_atom": 3.24, "band_gap_eV": 0.0, "states_at_fermi_level_per_eV_per_atom": 0.03, "unenhanced_sommerfeld_coefficient_mJ_per_K2_per_mol_of_atoms": 0.07, "density_g_per_cm3": 5.79, "volume_Å3_per_atom": 27.33, "magnetic_order": "none", "formation_energy_with_spin_orbit_eV_per_atom": -0.248, "band_gap_with_spin_orbit_eV": 0.0, "states_at_fermi_level_with_spin_orbit_per_eV_per_atom": 0.03, "dimensions_of_bonding": 3, "is_polar": true, "nearest_neighbours_Å": {"Sn–Se": 2.51, "Ag–Se": 2.61}, "neighbours": {"Ag": "4 Se (2 at 2.61, 1 at 2.63 and 1 at 2.66 Å) [AgSe₄ tetrahedron, angles 105 to 112°]", "Sn": "4 Se (2 at 2.51 and 2 at 2.66 Å) [SnSe₄ tetrahedron, angles 105 to 116°]", "Se1": "2 Sn at 2.66 Å and 2 Ag at 2.66 Å", "Se2": "1 Sn at 2.51 Å and 3 Ag (2 at 2.61 and 1 at 2.63 Å)"}, "lowest_mixture_of_other_formulas": [{"formula": "Ag8SnSe6", "space_group": "Pmn2_1", "share_of_atoms": 0.625, "formation_energy_eV_per_atom": -0.191, "structure_is_from": "the Materials Project"}, {"formula": "SnSe2", "space_group": "P-3m1", "share_of_atoms": 0.375, "formation_energy_eV_per_atom": -0.443, "structure_is_from": "the Materials Project"}], "energy_above_that_mixture_meV_per_atom": 34}, "measured": ["Measured on Ag2SnSe3 (phase not stated): band gap 0.81 eV (293 K, photoelectric measurements).", "Measured on Ag2SnSe3 (phase not stated): band gap 0.81 eV (293 K, photoelectric gap, photoconductivity).", "Measured on Ag2SnSe3 (cubic): density 7.05 g/cm³ (synthesized at 6.5 GPa and 1000 C, X-ray density).", "Measured on Ag2SnSe3 (cubic): density 7.02 g/cm³ (synthesized at 6.5 GPa and 1000 C)."], "notes_on_the_results": {"notes": ["The states at the Fermi level are averaged over about 0.1 eV. Its bands overlap so little that this average may be what gives it most of them, so they and the Sommerfeld coefficient are only rough.", "Through its 4 Se, Ag shares corners with 7 Ag (Ag–Se–Ag 102 to 111°) and 5 Sn. Through its 4 Se, Sn shares corners with 10 Ag and 2 Sn (Sn–Se–Sn 105°).", "Another structure of this formula, one built by analogy in space group Cc, lies 16 meV per atom below the crystal. That structure has a formation energy of −0.268 eV per atom and 25.8 Å³ per atom, and is listed with 12 atoms in its primitive cell. On its own mesh of k-points, that structure's gap is 0.7 eV in r²SCAN+rVV10 (a full calculation, which looks between those k-points, may find it up to 1 eV narrower, or closed).", "No lower state came from starting with parallel spins.", "It has no gap, as the valence and conduction bands overlap, by at least 0.05 eV.", "With spin–orbit coupling it has no gap, as the valence and conduction bands touch. Without it there is none, as they overlap by at least 0.05 eV."]}, "run_times": {"relaxation_and_ground_state": ["The learned potential PET-MAD, first guess at the structure, which DFT may not use (6 atoms): 13 s on 4 vCPUs (Intel Xeon).", "r²SCAN+rVV10 single point, 5 runs (6 atoms): from 10 s (192 k-points, light settings) to 27 s (540 k-points) on 4 vCPUs (AMD EPYC), summing to 84 s.", "r²SCAN+rVV10 relaxation (6 atoms, 243 k-points, 7 steps): 16 s on 16 vCPUs (Intel Xeon).", "r²SCAN+rVV10 single point with band energies, 2 runs (6 atoms, 320 k-points): 11 s (bands at 210 k-points) and 20 s (bands at 711 k-points) on 16 vCPUs (AMD EPYC).", "r²SCAN+rVV10 single point with band energies, 2 runs (6 atoms, 320 k-points): 19 s (bands at 11 k-points) and 22 s (bands at 33 k-points) on 4 vCPUs (AMD EPYC).", "r²SCAN+rVV10 single point with density of states (6 atoms, 135 k-points, 1,080-point k-mesh for the density of states): 7 s on 16 vCPUs (AMD EPYC).", "r²SCAN+rVV10+SOC single point with density of states (6 atoms, 135 k-points, 1,080-point k-mesh for the density of states): 73 s on 16 vCPUs (AMD EPYC).", "r²SCAN+rVV10+SOC single point with band energies (6 atoms, 135 k-points, bands at 11 k-points): 9 s on 16 vCPUs (AMD EPYC).", "Together these used 45 vCPU-minutes."]}}